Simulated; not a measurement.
{"formula": "YbS", "space_group": "Fm-3m", "property": "the elastic constants, and the bulk, shear and Young's moduli", "method": {"name": "small strains, starting from the crystal as relaxed in vdW-DF2", "program": "VASP 6.6.1", "run_in": "vdW-DF2", "as_run": ["VASP strained the relaxed crystal, in vdW-DF2."], "in_general": "The cell is strained slightly along each independent direction, its atoms are relaxed, and the elastic constants are read from the stresses, in the ground state's own method and magnetic order. The moduli are Hill's means for a dense polycrystal at 0 K. They say how a perfect crystal gives at first, and nothing of when it yields or breaks. Our DFT code, VASP or ABINIT gives the forces and stresses, and our own scripts fit the constants to them. Outside our DFT code they also relax the atoms, and they correct VASP's stress for its cutoff."}, "notes": ["VASP strained the relaxed crystal, in vdW-DF2."], "structure": {"cell": {"a": 5.748}, "sites": [["Yb", "4a", 0, 0, 0], ["S", "4b", 0.5, 0.5, 0.5]], "relaxed_in": "vdW-DF2", "starting_structure": "a measured one from the Crystallography Open Database"}, "values": {"bulk_modulus_in_GPa": 54, "shear_modulus_in_GPa": 44, "Young's_modulus_in_GPa": 103}, "notes_on_the_results": {"notes": ["Elastic constants in GPa (atoms relaxed under strains of about 2%): C₁₁ = 134, C₁₂ = 13.6, C₄₄ = 35.0.", "A polycrystal, by Hill's mean: bulk modulus 53.8 GPa, shear modulus 43.6 GPa, Young's modulus 103 GPa, Poisson's ratio 0.18."]}, "run_times": {"this_calculation": ["The learned potential PET-OMat, finite-difference Hessian to precondition DFT's relaxation, 2 runs (2 atoms): 1 s each on 4 vCPUs (AMD EPYC).", "VASP, vdW-DF2 relaxation in a fixed cell for the elastic constants, 2 runs (2 atoms, 20×20×20 k-mesh, 1 step): 3.5 to 4.3 min each on 16 vCPUs (AMD EPYC).", "Together these used 2.1 vCPU-hours."]}}